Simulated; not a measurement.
{"material": "amorphous Fe₇₃B₁₆Cr₆Si₅", "nominal_atomic_percent": {"B": 16.0, "Cr": 6.0, "Fe": 73.0, "Si": 5.0}, "how_its_cells_were_made": "The learned potential PET-OMat-S 1.0 cooled 4 melts of about 100 atoms (starting temperature 2400 to 2700 K) at 67 to 74 K/ps, with its pressure corrected to DFT's, to 45% of their starting temperature, and then to 300 K in a few ps. VASP, in r²SCAN at one k-point, with collinear spin from a ferromagnetic start, then relaxed each glass's atoms and volume at 0 K. So fast a quench leaves more disorder than a real glass has, and the composition may really crystallise or unmix.", "cell": "Number 4 of 4. One cell's values scatter about the glass's.", "atoms_in_the_cell": {"B": 16, "Cr": 6, "Fe": 73, "Si": 5}, "structure": {"method": "A learned potential's quench, relaxed in r²SCAN by VASP.", "cubic_cell_side_angstrom": 10.301, "positions_angstrom": {"B": [[10.19, 4.68, 5.47], [8.72, 9.77, 0.57], [3.7, 8.88, 5.77], [5.94, 0.51, 2.45], [2.92, 0.09, 6.26], [1.56, 8.99, 2.42], [6.24, 8.73, 7.77], [4.81, 2.08, 9.42], [0.98, 2.71, 8.84], [7.93, 2.79, 9.7], [9.67, 0.99, 6.32], [1.26, 9.54, 8.85], [1.68, 1.17, 1.05], [4.18, 8.17, 4.15], [8.94, 3.89, 6.44], [1.4, 2.75, 0.34]], "Cr": [[4.67, 8.41, 0.02], [7.39, 0.2, 7.09], [7.32, 2.29, 3.08], [0.11, 2.68, 2.12], [1.34, 6.12, 5.8], [2.25, 4.4, 9.46]], "Fe": [[2.64, 2.01, 5.06], [2.14, 9.55, 0.49], [10.18, 8.46, 10.0], [2.04, 8.37, 4.38], [8.03, 0.72, 9.32], [6.31, 6.76, 0.95], [2.47, 6.24, 3.51], [5.59, 0.12, 9.02], [9.81, 9.65, 7.65], [9.87, 7.07, 8.02], [6.58, 0.37, 4.52], [5.04, 10.25, 6.67], [0.96, 7.26, 1.71], [1.96, 0.48, 3.12], [0.34, 2.71, 5.79], [9.92, 3.66, 10.1], [8.7, 9.88, 5.25], [7.95, 8.1, 6.74], [3.94, 4.3, 5.54], [1.76, 4.67, 1.49], [1.37, 0.99, 7.5], [7.95, 7.88, 4.21], [7.78, 8.6, 9.26], [6.15, 4.13, 4.27], [6.67, 9.8, 0.79], [9.81, 5.24, 1.92], [10.15, 8.91, 3.55], [9.28, 2.24, 7.92], [10.08, 6.44, 3.88], [5.07, 6.38, 3.39], [5.43, 2.21, 5.65], [4.48, 6.01, 9.46], [2.62, 2.52, 2.19], [4.3, 3.79, 8.24], [8.73, 5.97, 6.11], [2.28, 7.49, 9.5], [8.45, 6.23, 10.28], [9.71, 1.31, 3.96], [8.07, 10.05, 2.73], [4.17, 0.04, 4.11], [4.06, 3.49, 0.58], [6.44, 6.19, 5.38], [3.87, 1.71, 7.42], [6.83, 6.58, 8.27], [4.82, 2.17, 3.1], [2.65, 5.89, 7.67], [5.76, 4.41, 1.87], [6.49, 2.29, 8.14], [5.82, 8.69, 2.8], [0.05, 10.19, 1.65], [7.98, 2.19, 5.65], [0.22, 0.91, 9.8], [1.89, 8.46, 7.06], [7.95, 4.0, 1.14], [8.59, 7.9, 1.7], [3.29, 9.83, 8.6], [8.86, 3.96, 4.04], [6.81, 4.17, 6.69], [3.68, 6.82, 5.61], [0.97, 0.0, 5.38], [1.29, 4.02, 3.97], [6.23, 2.01, 0.67], [4.4, 7.91, 7.7], [7.6, 5.85, 2.92], [8.36, 4.59, 8.5], [0.29, 4.57, 7.69], [2.78, 1.69, 9.58], [5.83, 8.45, 5.48], [6.22, 4.28, 9.66], [8.54, 1.54, 1.13], [3.66, 6.15, 1.33], [3.47, 8.44, 2.24], [4.22, 0.63, 1.08]], "Si": [[2.24, 3.42, 7.06], [10.15, 8.07, 5.75], [5.01, 5.68, 7.16], [0.45, 5.93, 9.94], [3.72, 4.32, 3.14]]}}, "density": {"method": "The volume that VASP's r²SCAN gave after the learned potential's quench.", "known_error": "Against 31 measured amorphous metals it was 3% high on average, and its root-mean-square error in a change was 9%.", "g_per_cm3": 7.14}}